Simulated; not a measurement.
{"formula": "Ca2YSbO6", "space_group": "Pc", "property": "large polarons", "method": {"name": "r²SCAN, by Fröhlich's model and Feynman's solution of it, from the band masses, the Born charges and the vibrations at Γ", "program": "dft", "known_error": "In our tests on six simple semiconductors and halides, the electrons' coupling lay within 20% of the value that follows from measurements in five (listed by Devreese, arXiv:cond-mat/0004497) and was half of it in CuCl (whose measured phonon we took from memory), and holes, edges of d or f bands and compounds of Pb, Bi or Po weren't tested."}, "notes": ["Spin–orbit coupling is left out. Where an edge is made of the levels of Sb, other than s levels, it can change that carrier's mass severalfold, and the other values change with the mass.", "Masses are in electron masses, at the polar phonons' energy from each band edge, and α is the Fröhlich coupling. The model leaves out short-range forces, which can trap a carrier whatever its α.", "Here k is in the reciprocal vectors of the cell that is given.", "The remaining notes are on the crystal's structure and ground state.", "The gap in r²SCAN is typically 20 to 30% too narrow, by our tests."], "caution": "Some of these results are doubtful; see the notes after them.", "values": {"electron_frohlich_coupling": 2.62, "electron_polaron_binding_meV": 150, "electron_polaron_mass_m_e": 0.87, "hole_frohlich_coupling": null, "hole_polaron_binding_meV": null, "hole_polaron_mass_m_e": null, "mean_longitudinal_polar_phonon_meV": 55}, "structure": {"cell": {"a": 5.541, "b": 5.836, "c": 9.735, "beta": 124.14}, "sites": [["Ca", "2a", 0, 0.198, 0], ["Ca", "2a", 0.2304, 0.245, 0.7466], ["Y", "2a", 0.4531, 0.3133, 0.4886], ["Sb", "2a", 0.7325, 0.2456, 0.2478], ["O", "2a", 0.0873, 0.0751, 0.3083], ["O", "2a", 0.393, 0.4288, 0.1975], ["O", "2a", 0.5012, 0.046, 0.6716], ["O", "2a", 0.6217, 0.318, 0.0194], ["O", "2a", 0.8208, 0.1857, 0.4749], ["O", "2a", 0.9948, 0.4793, 0.8285]], "relaxed_in": "r²SCAN", "starting_structure": "a guess, made by putting other elements into another crystal's structure, and relaxing or resizing it with learned potentials"}, "ground_state": {"method": "r²SCAN", "program": "dft", "energy_above_hull_meV_per_atom": 13, "magnetic_order": "none"}, "notes_on_the_results": {"notes": ["ε∞ is 3.68 and ε₀ is 21.4, and 1/ε∞ − 1/ε₀, as a mean over directions, is 0.221. The longitudinal polar modes that screen most lie between 20 and 88 meV. One mean stands for them only roughly.", "Electrons, at Γ: the conductivity mass is 0.52, and α uses ⟨√m⟩² = 0.52. Summed over the polar modes, α is 2.62, and with a mean phonon of 55 meV the length √(ħ/2mω) is 11.6 Å. The polaron is bound by 150 meV, and its mass is 0.87.", "Holes, at the zone-boundary point k = (0.5, 0, 0): the conductivity mass is 3.0, and α uses ⟨√m⟩² = 4.0. Summed over the polar modes, α is 7.11, and with a mean phonon of 56 meV the length √(ħ/2mω) is 4.1 Å. The polaron is bound by 466 meV, and its mass is 120. With the band's anisotropy, the coupling is taken to add to the polaron's mass as α = 8.30 would in a round band. By direction and band, the masses run from about 1.8 to 12 or more, so one mass stands for them only roughly. The polaron's binding and mass are unsure, since so strongly coupled a carrier may well trap itself and hop, which a large polaron's model doesn't describe. None of these numbers for the holes counts as a value, since in r²SCAN another valley at a point near k = (0.13, 0.42, 0.28), or a flat stretch of the band, lies within 0.05 eV of their edge, and the model leaves that out.", "The remaining notes are on the crystal's structure and ground state.", "The crystal lies 13 meV per atom above another structure of this formula, one from our own calculations in space group P2_1/c."]}, "run_times": {"this_property": ["r²SCAN DFPT Γ-point phonons, permittivity and Born charges with their ground state (20 atoms, 36 k-points, further k-points of its own for the field's response): 1.7 min on 16 vCPUs (Intel Xeon).", "r²SCAN single point with band energies, 2 runs (20 atoms, 36 k-points, bands at 105 k-points): 29 to 30 s each on 16 vCPUs (Intel Xeon).", "r²SCAN single point with band energies, 3 runs (20 atoms, 36 k-points): from 26 s (bands at 10 k-points) to 29 s (bands at 15 k-points) on 4 vCPUs (Intel Xeon), summing to 81 s.", "Together these used 49 vCPU-minutes."]}}